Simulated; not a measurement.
{"formula": "RbCaVS4", "space_group": "P2_1/m", "property": "spin–orbit splittings at the band edges", "method": {"name": "r²SCAN with spin–orbit coupling", "program": "dft", "known_error": "In our tests on 11 semiconductors with no atom heavier than tellurium, r²SCAN's split-off energies were typically 5% under the measured ones (in Carrier and Wei, arXiv:cond-mat/0403409), while its gaps are usually too narrow, and its spin splittings have had only one test against measurement (Sakano et al., arXiv:1205.3005)."}, "notes": ["The bands, and so the gap, were made self-consistent with spin–orbit coupling, with no atom moved.", "The crystal has an inversion, which with time reversal keeps every level twofold, so no band's spins are split.", "Coordinates of k are in the reciprocal axes of the conventional cell.", "The remaining notes are on the crystal's structure and ground state.", "The gap in r²SCAN+rVV10 is typically 20 to 30% too narrow, by our tests."], "structure": {"cell": {"a": 6.468, "b": 6.655, "c": 8.918, "beta": 108.51}, "sites": [["Rb", "2e", 0.2257, 0.25, 0.4334], ["Ca", "2e", 0.2713, 0.25, 0.9542], ["V", "2e", 0.7077, 0.25, 0.8223], ["S", "2e", 0.9035, 0.25, 0.0637], ["S", "2e", 0.9054, 0.25, 0.67], ["S", "4f", 0.5086, 0.0036, 0.2196]], "relaxed_in": "r²SCAN+rVV10", "starting_structure": "a calculated one from the Alexandria database"}, "values": {"r²SCAN_gap_without_the_coupling_eV": 1.61, "r²SCAN_gap_with_the_coupling_eV": 1.61, "valence_top_at": "near k = (0.35, 0, 0.33)", "conduction_bottom_at": "Γ", "valence_spin_splitting_meV": 0, "valence_spin_splitting_coefficient_α_eV_Å": 0, "conduction_spin_splitting_meV": 0, "conduction_spin_splitting_coefficient_α_eV_Å": 0}, "ground_state": {"method": "r²SCAN+rVV10", "program": "dft", "energy_above_hull_meV_per_atom": 4, "magnetic_order": "none"}, "notes_on_the_results": {"notes": ["Without the coupling, neither edge is a threefold level that lies clear of the other bands, so no split-off energy is given."]}, "run_times": {"this_property": ["r²SCAN single point (14 atoms, 24 k-points): 13 s on 4 vCPUs (Intel Xeon).", "r²SCAN single point (14 atoms, 120 k-points): 8 s on 16 vCPUs (AMD EPYC).", "r²SCAN single point with band energies (14 atoms, 24 k-points, bands at 76 k-points): 8 s on 16 vCPUs (AMD EPYC).", "r²SCAN single point with band energies, 2 runs (14 atoms, 24 k-points): 21 s (bands at 10 k-points) and 23 s (bands at 25 k-points) on 4 vCPUs (Intel Xeon).", "r²SCAN+SOC single point with band energies (14 atoms, 24 k-points, with a search for the band edges over many further k-points): 12 s on 16 vCPUs (AMD EPYC).", "Together these used 11 vCPU-minutes."]}}